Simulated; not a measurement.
{"material": "a (110) superlattice of perovskite BaTiO₃ and CaTiO₃, with 1 and 1 planes of cations in turn, stress-free", "wanted": "its permittivity, soft modes and gap, as a capacitor's dielectric", "series": ["a (hkl) superlattice of perovskite BaTiO₃ and CaTiO₃, with 1 and 1 planes of cations in turn, stress-free: the layers' plane changes", "a (110) superlattice of perovskite BaTiO₃ and another oxide, with 1 and 1 planes of cations in turn, stress-free: that oxide changes"], "method": "Plane-wave PAW DFT in VASP 6.6.1 (a patched build, r10), at 0 K and without spin, in a neutral periodic cell, Ba₄Ca₄Ti₈O₂₄. It has a cutoff of 600 eV, mostly the GW potentials, a correction for Pulay stress, and 8 k-points, moved a quarter of a step off Γ. The learned potential PET-MAD searched for distortions from 34 shaken starts, and PBEsol relaxed its lowest minimum. Each functional relaxed the atoms and the lattice itself, and went on downhill wherever a vibration at Γ was unstable, alone or with a strain, whose stiffness was taken from the learned potential. So only distortions with this cell's period were tried. Force constants are by central differences: along all 117 directions in PBEsol, and along the soft and polar ones (18 in r²SCAN+rVV10 and 21 in the LDA) in the others, with PBEsol's between the rest. Optical permittivities and Born charges are by perturbation theory, which VASP doesn't have for meta-GGAs. So each permittivity that is labelled r²SCAN+rVV10 has that functional's structure and forces, but PBEsol's optical part and Born charges on that structure. For fields of 1 MV/cm, the atoms are relaxed at fixed strain under the field's forces on their zero-field Born charges, with the symmetry that the field leaves. Gaps are on a finer mesh through Γ. A hybrid's is for the r²SCAN+rVV10 structure, as PBEsol's gap there plus the hybrid's change from it on a coarse mesh. The dielectric-dependent hybrid is PBE0 with its share of exact exchange set to 1 over PBEsol's mean optical permittivity there.", "definitions": "Permittivities are relative and at fixed strain, for one domain with classical ions at 0 K, and have no part from moving walls, hopping defects or carriers. a, b and c are the conventional axes of the ideal perovskite structure, as this cell deforms them. Where it shears them, values along a, b and c are along the three perpendicular directions that lie nearest to them. A mean is a third of the trace. A numerical range is for every force constant being 0.1 eV/Å² stiffer or softer, and a permittivity is given as over a value where a direction that carries a dipole is too flat to resolve. The permittivity between two fields is the change in electric displacement over the change in field, each applied to the relaxed cell. An axis's soft mode is the lowest transverse vibration that gives at least a tenth of the ions' permittivity along it, or else the one that gives most. Where several give about a tenth, a slight change in the forces can change which that is. A negative frequency is an imaginary one. A polar distortion is one that allows a polarisation which the ions on their ideal sites wouldn't, and may be only a dopant's off-centring. Shifts are from the nearest ideal sites, less the anions' mean shift. Their polarisation has no part from the electrons, and includes that of the atoms that move around a dopant or vacancy, which isn't ferroelectricity. Space groups hold within 0.012 Å, and coordinations are Hoppe's effective ones. A cell's framework is the bonds of the cations on Ti's sites, up to 1.3 times each one's mean length. The cell counts as its phase while it keeps most of the ideal framework's bonds, gains few others, and keeps roughly its shape, so it may be tilted, distorted, or rebuilt around a dopant.", "known_errors": ["Against measurements, where the first method is judged by marks that were set beforehand. In these checks alone, a cell with any polar distortion counts as having a 1/ε of 0, since none of the measured crystals is ferroelectric.", "1/ε of titanates and KTaO₃ at room temperature, in r²SCAN+rVV10, PBEsol and the LDA: 5 values are off by a mean 46%, 61% and 32%, or with signs −43%, −61% and −12% (mark 20%). That misses. Scored again afterwards, with each polar cell's own permittivity: 5 values are off by a mean 36%, 42% and 32%, or with signs −33%, −41% and −12%.", "1/ε of rutile, titanates and BaZrO₃ under 50 K, in r²SCAN+rVV10, PBEsol and the LDA: 6 values are off by a mean 32%, 49% and 31%, or with signs −27%, −49% and −2.7% (mark 20%). That misses.", "1/ε between undoped oxides or their axes, in r²SCAN+rVV10, PBEsol and the LDA: 20 changes are off by 23%, 24% and 26% of their mean size (mark 50%); the sign is right in 20, 20 and 20 of 20 (mark 80%). That passes. Scored again afterwards, with each polar cell's own permittivity: 20 changes are off by 24%, 26% and 26% of their mean size; the sign is right in 20, 19 and 20 of 20.", "Whether a crystal, alloy or strained film is ferroelectric when cold, in r²SCAN+rVV10, PBEsol and the LDA: it's right in 17, 15 and 17 of 19 (mark 80%). That passes.", "SrTiO₃'s permittivity between ±1 MV/cm at room temperature, from a fit that is probably extrapolated, and which of two directions in rutile a field lowers more, in r²SCAN+rVV10, PBEsol and the LDA: 1 value is off by 39%, 54% and 17%, or with signs 39%, 54% and 17% (mark 30%); the sign is right in 1, 1 and 1 of 1 (mark 100%). That misses.", "Undoped oxides' soft modes at room temperature, in r²SCAN+rVV10, PBEsol and the LDA: 11 values are off by a mean 17%, 27% and 15%, or with signs −14%, −27% and −9% (mark 15%). That misses.", "Undoped oxides' lattice constants at room temperature, in r²SCAN+rVV10, PBEsol and the LDA: 12 values are off by a mean 0.2%, 0.3% and 1.2%, or with signs −0.2%, −0.3% and −1.2% (mark 0.5%). That passes.", "Undoped oxides' optical permittivity, which for the first method is PBEsol's on its structure, in r²SCAN+rVV10, PBEsol and the LDA: 7 values are off by a mean 15%, 16% and 15%, or with signs 15%, 16% and 15% (mark 10%). That misses.", "Undoped oxides' gaps, mostly optical ones, in HSE06, the dielectric-dependent hybrid, r²SCAN+rVV10, PBEsol and the LDA: 18 values are off by a mean 8%, 6%, 29%, 42% and 40%, or with signs −2.6%, 3.0%, −29%, −42% and −40% (mark 10%); 11 changes are off by 38%, 20%, 38%, 48% and 43% of their mean size (mark 50%); the sign is right in 10, 11, 10, 9 and 10 of 11 (mark 80%). That passes.", "No superlattice has a check against measurements.", "A ferroelectric cell's permittivity is that of one frozen domain. So a dopant or strain that makes it more polar can lower it here, and yet raise it at room temperature, by bringing the Curie point nearer. No such permittivity has a check against measurements.", "A finer k-mesh moved a soft mode's force constant by up to 0.1 eV/Å² in rutile, anatase and SrTiO₃, which is about 3% of a permittivity of 100, and 30% of one of 1,000. Equivalent axes can differ by as much. Four cases were repeated whole on finer meshes, which moved their gaps by under 1%.", "In the first 63 repeats in Quantum ESPRESSO, with other potentials, PBEsol's 1/ε differed by a median 3%. Soft crystals differed more: KTaO₃'s permittivity was about 330 here and 2,500 there, and BaO's 109 and 75.", "The learned potential slightly favours polar forms. Of the first 135 cells that were searched again from another seed, two ended lower, by 1 and 4 meV per formula unit. "], "doubts": ["Some of these results are doubtful; see the notes after them."], "static_permittivity_normal_to_the_layers": {"r²SCAN+rVV10": 33.0, "PBEsol": 33.3, "LDA": 36.8}, "static_permittivity_along_a_b_c": {"r²SCAN+rVV10": [16.7, 46.4, 49.2], "PBEsol": [17.0, 46.5, 49.6], "LDA": [19.9, 51.5, 61.0]}, "mean_static_permittivity": {"r²SCAN+rVV10": 37.4, "PBEsol": 37.7, "LDA": 44.2}, "optical_permittivity_along_a_b_c": {"PBEsol on the r²SCAN+rVV10 structure": [4.94, 5.74, 5.75], "PBEsol": [4.92, 5.68, 5.7], "LDA": [5.21, 5.96, 5.94]}, "normal to the layers": {"static_permittivity's_numerical_range": {"r²SCAN+rVV10": [32.5, 33.5], "PBEsol": [32.7, 33.9], "LDA": [36.2, 37.4]}, "permittivity_between_fields_of_±1_MV_per_cm": {"r²SCAN+rVV10": 32.8, "PBEsol": 33.2, "LDA": 36.7}, "polarisation_gained_in_each_field_uC_per_cm2": {"r²SCAN+rVV10": [2.86, 2.77], "PBEsol": [2.89, 2.8], "LDA": [3.23, 3.1]}, "energy_stored_in_each_field_J_per_cm3": {"r²SCAN+rVV10": [1.43, 1.37], "PBEsol": [1.46, 1.39], "LDA": [1.63, 1.54]}}, "soft_mode_along_a_b_c_per_cm": {"r²SCAN+rVV10": [199, 222, 228], "PBEsol": [194, 210, 157], "LDA": [197, 225, 112]}, "its_share_of_the_ions'_permittivity": {"r²SCAN+rVV10": [0.56, 0.47, 0.78], "PBEsol": [0.57, 0.35, 0.1], "LDA": [0.5, 0.81, 0.17]}, "the_cell's_lowest_and_highest_optical_vibration_per_cm": {"PBEsol": [74, 809]}, "gap_eV": {"r²SCAN+rVV10": 2.48, "PBEsol": 2.09, "LDA": 2.06, "HSE06": 3.65, "dielectric-dependent hybrid": 3.77}, "dielectric-dependent_hybrid's_share_of_exact_exchange": 0.183, "space_group": {"r²SCAN+rVV10": "Amm2, with a polar distortion", "PBEsol": "Amm2, with a polar distortion", "LDA": "Amm2, with a polar distortion"}, "a_b_c_A": {"r²SCAN+rVV10": [4.23, 3.832, 3.842], "PBEsol": [4.242, 3.821, 3.829], "LDA": [4.085, 3.811, 3.822]}, "angles_deg": {"r²SCAN+rVV10": [90.0, 90.0, 90.0], "PBEsol": [90.0, 90.0, 90.0], "LDA": [90.0, 90.0, 90.0]}, "volume_per_formula_unit_A3": {"r²SCAN+rVV10": 62.28, "PBEsol": 62.07, "LDA": 59.5}, "mean_polar_shift_of_Ti_along_a_b_c_A": {"r²SCAN+rVV10": [-0.317, 0.0, 0.0], "PBEsol": [-0.33, 0.0, 0.0], "LDA": [-0.259, 0.0, 0.0]}, "polarisation_of_the_ions'_shifts_by_formal_charges_uC_per_cm2": {"r²SCAN+rVV10": 53.1, "PBEsol": 56.2, "LDA": 46.9}, "mean_angle_at_the_anions_that_join_octahedra_deg": {"r²SCAN+rVV10": 162.7, "PBEsol": 162.1, "LDA": 164.8}, "what_explains_them_in_r²SCAN+rVV10": {"by_element": {"Ba": {"mean_bond_A": 2.809, "shortest_bond_A": 2.628, "coordination": 11.4, "largest_shift_A": 0.16, "mean_PBEsol_born_charge_along_a_b_c_e": [3.07, 2.49, 2.73]}, "Ca": {"mean_bond_A": 2.52, "shortest_bond_A": 2.386, "coordination": 7.7, "largest_shift_A": 0.64, "mean_PBEsol_born_charge_along_a_b_c_e": [2.65, 2.6, 2.48]}, "Ti": {"mean_bond_A": 1.905, "shortest_bond_A": 1.792, "coordination": 4.8, "largest_shift_A": 0.33, "mean_PBEsol_born_charge_along_a_b_c_e": [4.53, 6.44, 6.42]}, "O": {"largest_shift_A": 0.26, "mean_PBEsol_born_charge_along_a_b_c_e": [-2.46, -3.0, -3.01]}}, "framework's_bonds": {"ideal": 48, "lost": 0, "new": 0}, "valence_edge": {"over_the_mean_potential_at_the_oxygen_cores_eV": 122.39, "elements'_shares": {"O": 0.99}}, "conduction_edge": {"over_the_mean_potential_at_the_oxygen_cores_eV": 124.86, "elements'_shares": {"Ti": 0.95}}}, "changes": {"from": "perovskite BaTiO₃, stress-free", "1000 over the mean static permittivity": {"r²SCAN+rVV10": 6.2, "PBEsol": 8.6, "LDA": 11.4, "methods_agree_on_the_sign": "yes"}, "the gap, in eV": {"r²SCAN+rVV10": -0.27, "PBEsol": -0.23, "LDA": -0.07, "HSE06": -0.22, "dielectric-dependent hybrid": -0.11, "methods_agree_on_the_sign": "yes"}}, "r²SCAN+rVV10_structure": {"cell_A": [[8.459, 0.0, 0.0], [0.0, 7.665, 0.0], [0.0, 0.0, 7.684]], "fractional_positions": {"Ba": "0.9979 0.0000 0.0000; 0.9979 0.0000 0.5000; 0.4979 0.5000 0.0000; 0.4979 0.5000 0.5000", "Ca": "0.9416 0.5000 0.0000; 0.9416 0.5000 0.5000; 0.4416 0.0000 0.0000; 0.4416 0.0000 0.5000", "Ti": "0.2295 0.2596 0.2500; 0.2295 0.2596 0.7500; 0.2295 0.7404 0.2500; 0.2295 0.7404 0.7500; 0.7295 0.2404 0.2500; 0.7295 0.2404 0.7500; 0.7295 0.7596 0.2500; 0.7295 0.7596 0.7500", "O": "0.2661 0.2437 0.0000; 0.0188 0.2840 0.2500; 0.2459 0.0000 0.2500; 0.2661 0.2437 0.5000; 0.0188 0.2840 0.7500; 0.2459 0.0000 0.7500; 0.2661 0.7563 0.0000; 0.0188 0.7160 0.2500; 0.2859 0.5000 0.2500; 0.2661 0.7563 0.5000; 0.0188 0.7160 0.7500; 0.2859 0.5000 0.7500; 0.7661 0.2563 0.0000; 0.5188 0.2160 0.2500; 0.7859 0.0000 0.2500; 0.7661 0.2563 0.5000; 0.5188 0.2160 0.7500; 0.7859 0.0000 0.7500; 0.7661 0.7437 0.0000; 0.5188 0.7840 0.2500; 0.7459 0.5000 0.2500; 0.7661 0.7437 0.5000; 0.5188 0.7840 0.7500; 0.7459 0.5000 0.7500"}}, "notes_on_the_results": {"doubts": ["The functionals end in different forms of the perovskite cell, whose framework's bonds number 48 in r²SCAN+rVV10, 40 in PBEsol and 48 in the LDA.", "In r²SCAN+rVV10, PBEsol and the LDA the cell is polar, so its permittivity may be a frozen ferroelectric's, and far from that at room temperature."]}, "run_times": ["a search with the learned potential PET-MAD, 3 runs (20 to 40 atoms): 81 to 216 s each on 16 vCPUs (AMD EPYC).", "PBEsol relaxation in VASP, 2 runs (40 atoms): 294 to 671 s each on 32 vCPUs (AMD EPYC, Intel Xeon).", "PBEsol forces on displaced atoms in VASP, 2 runs (40 atoms): 1,351 to 1,604 s each on 32 vCPUs (AMD EPYC).", "r²SCAN+rVV10 relaxation in VASP (40 atoms): 1,245 s on 32 vCPUs (Intel Xeon).", "PBEsol permittivity and Born charges by perturbation theory in VASP, 2 runs (40 atoms): 2,158 to 2,793 s each on 32 vCPUs (AMD EPYC, Intel Xeon).", "r²SCAN+rVV10 forces on displaced atoms in VASP, 3 runs (40 atoms): 980 to 2,122 s each on 32 vCPUs (AMD EPYC, Intel Xeon).", "r²SCAN+rVV10 relaxation under constant forces in VASP, 2 runs (40 atoms): 1,376 to 1,449 s each on 32 vCPUs (Intel Xeon).", "r²SCAN+rVV10 levels on a fine mesh in VASP (40 atoms): 878 s on 32 vCPUs (Intel Xeon).", "PBEsol relaxation under constant forces in VASP, 2 runs (40 atoms): 240 to 389 s each on 32 vCPUs (AMD EPYC, Intel Xeon).", "PBEsol levels on a fine mesh in VASP, 2 runs (40 atoms): 374 to 542 s each on 32 vCPUs (Intel Xeon).", "LDA relaxation in VASP (40 atoms): 860 s on 32 vCPUs (AMD EPYC).", "LDA forces on displaced atoms in VASP, 2 runs (40 atoms): 546 to 914 s each on 32 vCPUs (AMD EPYC, Intel Xeon).", "LDA permittivity and Born charges by perturbation theory in VASP (40 atoms): 2,774 s on 32 vCPUs (AMD EPYC).", "LDA relaxation under constant forces in VASP, 2 runs (40 atoms): 334 to 366 s each on 32 vCPUs (AMD EPYC).", "LDA levels on a fine mesh in VASP (40 atoms): 575 s on 32 vCPUs (Intel Xeon).", "HSE06 single point in VASP, 3 runs (20 to 40 atoms): 410 to 985 s each on 32 vCPUs (AMD EPYC, Intel Xeon).", "dielectric-dependent hybrid single point in VASP (40 atoms): 858 s on 32 vCPUs (AMD EPYC).", "PBEsol relaxation in VASP, 6 runs (20 atoms): 103 to 265 s each on 16 vCPUs (AMD EPYC, Intel Xeon).", "PBEsol forces on displaced atoms in VASP, 4 runs (20 atoms): 582 to 845 s each on 16 vCPUs (AMD EPYC).", "r²SCAN+rVV10 relaxation in VASP, 2 runs (20 atoms): 628 to 630 s each on 16 vCPUs (AMD EPYC).", "PBEsol permittivity and Born charges by perturbation theory in VASP, 2 runs (20 atoms): 872 to 1,120 s each on 16 vCPUs (AMD EPYC, Intel Xeon).", "r²SCAN+rVV10 forces on displaced atoms in VASP, 5 runs (20 atoms): 498 to 1,066 s each on 16 vCPUs (AMD EPYC, Intel Xeon).", "LDA relaxation in VASP, 2 runs (20 atoms): 141 to 174 s each on 16 vCPUs (AMD EPYC, Intel Xeon).", "LDA forces on displaced atoms in VASP, 3 runs (20 atoms): 151 to 623 s each on 16 vCPUs (AMD EPYC).", "PBEsol levels on a fine mesh in VASP, 2 runs (20 atoms): 107 to 291 s each on 16 vCPUs (AMD EPYC, Intel Xeon)."]}